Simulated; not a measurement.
{"formula": "Mg5TeSe4", "space_group": "I-4m2", "property": "lattice thermal conductivity", "of": {"temperature_K": 300}, "method": {"name": "the phonons' Boltzmann equation with three-phonon, four-phonon and isotope scattering, and wave-like tunnelling between branches, on forces from r²SCAN+rVV10", "program": "The DFT code, phono3py 4.13 and FourPhonon 1.3, with our own scripts for the force constants", "known_error": "In our test of r²SCAN near 300 K on 44 crystals that are bonded in three dimensions, it lay typically 13% above single crystals' measured values and 50% above polycrystals', and one in ten was off by a factor of 2."}, "notes": ["Te and Se are ordered here on sites with like surroundings, over which a real sample may mix them at random. The conductivity is the ordered model's. Scattering by disorder is left out, so the disordered alloy's may be several times lower, above all where it mixes unlike masses.", "The conductivity is a mean over directions, for the perfect lattice as it is at 0 K, whether or not that survives to this temperature.", "The force constants were fitted to the forces in 128 randomly displaced supercells, with Born charges found by perturbation theory with r²SCAN.", "The strongest bonds set the cubic forces' share, which says little of a loosely held atom.", "The carriers' medians are weighted by the heat that each mode carries, and that of the free path needn't be the product of the other two. These medians follow whichever modes still carry the heat, so more scattering can raise them.", "Branches are counted from the lowest at each wavevector.", "The phonons' mesh has 1,014 wavevectors, and a listed mode's share of the heat is that of all its equivalent wavevectors together. The modes nearest Γ also stand for the longer waves that the mesh misses, so their shares, and those of the lowest frequencies, depend on the mesh. The four-phonon rates are sampled at random, so the lifetime and share of a mode that is scattered mostly that way can be far off.", "Tunnelling between branches is in the conductivity, and is left out of the shares of the heat and of the medians.", "The grains' walls are taken to scatter every phonon. The values by axis within one grain have the bulk crystal's tunnelling.", "An element's sites are numbered in the order in which the structure lists them.", "Wavevectors q are in the reciprocal axes of the conventional cell.", "The values leave out spin–orbit coupling.", "The remaining notes are on the crystal's structure and ground state.", "The gap in r²SCAN+rVV10 is typically 20 to 30% too narrow, by our tests."], "values": {"conductivity_W_per_m_K": 11, "conductivity_by_axis_W_per_m_K": {"a": 14, "b": 14, "c": 7.4}, "isotopically_pure_conductivity_W_per_m_K": 12, "conductivity_in_100_nm_grains_W_per_m_K": 6.1, "conductivity_by_axis_within_one_100_nm_grain_W_per_m_K": {"a": 7.6, "b": 7.6, "c": 3.3}, "frequency_below_which_heat_is_carried_in_100_nm_grains_cm-1": {"50%": 66, "90%": 114}, "percent_of_heat_by_the_lowest_three_branches_in_100_nm_grains": 33, "lattice_thermal_diffusivity_mm2_per_s": 8.2, "isochoric_heat_capacity_MJ_per_m3_K": 1.4, "heat_carriers": {"median_free_path_nm": 59, "median_speed_km_per_s": 2.1, "median_lifetime_ps": 28, "percent_of_heat_capacity_that_carries_half_the_heat": 2.9}, "frequency_below_which_heat_is_carried_cm-1": {"50%": 50, "90%": 97}, "percent_of_heat_by_frequency_cm-1": {"0 to 20": 13, "20 to 40": 25, "40 to 60": 21, "60 to 80": 20, "80 to 100": 13, "100 to 120": 4, "over 120": 5}, "percent_of_heat_by_branch": {"1": 15, "2": 19, "3": 17, "4": 7, "5": 7, "6": 6, "7 to 30": 28}, "modes_that_carry_the_most_heat": [{"branch": 3, "at": "q = (1/13, 0, 0)", "equivalent_wavevectors": 4, "frequency_cm-1": 28, "speed_km_per_s": 4.5, "lifetime_ps": 180, "percent_of_heat": 4.1}, {"branch": 3, "at": "q = (1/13, 0, 1/3)", "equivalent_wavevectors": 8, "frequency_cm-1": 35, "speed_km_per_s": 4.6, "lifetime_ps": 89, "percent_of_heat": 3.4}, {"branch": 2, "at": "q = (1/13, 0, 0)", "equivalent_wavevectors": 4, "frequency_cm-1": 17, "speed_km_per_s": 2.7, "lifetime_ps": 300, "percent_of_heat": 2.6}, {"branch": 2, "at": "q = (1/13, 0, 1/3)", "equivalent_wavevectors": 8, "frequency_cm-1": 14, "speed_km_per_s": 2.2, "lifetime_ps": 200, "percent_of_heat": 1.8}, {"branch": 2, "at": "q = (1/13, 1/13, 1/3)", "equivalent_wavevectors": 8, "frequency_cm-1": 25, "speed_km_per_s": 2.7, "lifetime_ps": 140, "percent_of_heat": 1.6}, {"branch": 1, "at": "q = (0, 0, 1/3)", "equivalent_wavevectors": 2, "frequency_cm-1": 10, "speed_km_per_s": 2.6, "lifetime_ps": 740, "percent_of_heat": 1.4}, {"branch": 2, "at": "q = (0, 0, 1/3)", "equivalent_wavevectors": 2, "frequency_cm-1": 10, "speed_km_per_s": 2.6, "lifetime_ps": 740, "percent_of_heat": 1.4}, {"branch": 2, "at": "q = (1/13, 1/13, 0)", "equivalent_wavevectors": 4, "frequency_cm-1": 22, "speed_km_per_s": 2.5, "lifetime_ps": 250, "percent_of_heat": 1.3}], "heat_capacity_weighted_anharmonic_linewidth_percent_of_frequency": 0.74, "cubic_forces_at_classical_thermal_displacements_percent_of_harmonic": 22, "four_phonon_percent_of_heat_carrying_phonons_scattering": 17, "tunnelling_percent_of_conductivity": 1}, "structure": {"cell": {"a": 4.274, "c": 29.988}, "sites": [["Mg", "2a", 0, 0, 0], ["Mg", "4e", 0, 0, 0.1925], ["Mg", "4e", 0, 0, 0.4041], ["Te", "2c", 0, 0.5, 0.25], ["Se", "4f", 0, 0.5, 0.048], ["Se", "4f", 0, 0.5, 0.6441]], "relaxed_in": "r²SCAN+rVV10", "starting_structure": "a calculated one, made by putting other elements into a structure from the Materials Project or the Crystallography Open Database and relaxing it with the learned potential PET-OMat"}, "ground_state": {"method": "r²SCAN+rVV10", "program": "dft", "energy_above_hull_meV_per_atom": 30, "magnetic_order": "none"}, "notes_on_the_results": {"notes": ["The conductivity would be 23% higher without four-phonon scattering, and 4% lower in the relaxation-time approximation.", "Our own correction for the longest sound waves, which phono3py's mesh samples poorly, gives 8% of the conductivity.", "By the fitted force constants, the lowest optical mode at Γ is 46 cm⁻¹, moving the atoms mostly perpendicular to c, with 46% of its kinetic energy on Te, 35% on Se (21% on Se1 and 13% on Se2) and 20% on Mg (12% on Mg2); and the lowest mode of the waves that double the cell, at the zone-boundary point q = (0, 0, 1), is 27 cm⁻¹, moving the atoms mostly perpendicular to c, with 54% of its kinetic energy on Se (30% on Se1 and 24% on Se2), 25% on Te and 21% on Mg. Under 40 cm⁻¹ the fit can be off by tens of cm⁻¹, and can hide a weak instability.", "A separate calculation of its harmonic spectrum, by frozen waves, found no imaginary mode at its own wavevectors."]}, "run_times": {"this_property": ["Drawing of randomly displaced supercells: 1 s on 4 vCPUs (AMD EPYC).", "r²SCAN+rVV10 single point, 19 runs: from 8 s (40 atoms, 6 k-points) to 19 s (50 atoms, 2×2×2 k-mesh) on 16 vCPUs, summing to 4.1 min.", "r²SCAN+rVV10 single point, 113 runs: from 14 s (50 atoms, 4 k-points) to 2.4 min (40 atoms, 12 k-points) on 4 vCPUs, summing to 81 min.", "r²SCAN DFPT permittivity and Born charges with their ground state (10 atoms, 81 k-points, further k-points of its own for the field's response): 41 s on 4 vCPUs (AMD EPYC 9R05).", "phono3py and FourPhonon, phonon Boltzmann transport with three-phonon scattering and randomly sampled four-phonon processes, after a fit of force constants to given forces (10 atoms, 1,014 three-phonon q-points): 4.9 min on 16 vCPUs (Intel Xeon).", "Together these used 7.8 vCPU-hours."]}}